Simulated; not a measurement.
{"formula": "K3LuV2O8", "space_group": "P-3m1", "property": "electric field gradients and quadrupole couplings", "method": {"name": "r²SCAN", "program": "dft", "known_error": "In our tests on 74 crystals, 83 quadrupole couplings of various elements lay typically 10% from the measured ones, and within 25% four times in five, though small ones can be far off."}, "notes": ["The gradients are for atoms at rest. Vzz is the tensor's principal value of largest size. A coupling is the size of eQVzz/h, for the isotope's tabulated quadrupole moment Q (Stone, IAEA, INDC(NDS)-0833, 2021). A site's number counts its element's sites in the structure's order.", "Spin–orbit coupling is left out, which can move the gradients at and beside Lu. In our tests it moved some heavy elements' by next to nothing, and Bi's in Bi₂Se₃ by over half.", "The remaining notes are on the crystal's structure and ground state.", "In a chromate or an alkali metal's vanadate, the gap in r²SCAN can be too wide, as four were by 15 to 23% in our tests."], "caution": "Some of these results are doubtful; see the notes after them.", "values": {"sites": {"K1": {"Vzz_1e21_V_per_m2": -1.47, "asymmetry": 0.0, "isotope": "39K", "quadrupole_coupling_size_MHz": 2.14, "highest_NQR_line_MHz": 1.07}, "K2": {"Vzz_1e21_V_per_m2": -0.61, "asymmetry": 0.0, "isotope": "39K", "quadrupole_coupling_size_MHz": 0.893, "highest_NQR_line_MHz": 0.447}, "Lu": {"Vzz_1e21_V_per_m2": -5.17, "asymmetry": 0.0, "isotope": "175Lu", "quadrupole_coupling_size_MHz": 436, "highest_NQR_line_MHz": 93.4}, "V": {"Vzz_1e21_V_per_m2": -2.75, "asymmetry": 0.0, "Vzz_axis": "along c (towards a neighbouring O)", "isotope": "51V", "quadrupole_coupling_size_MHz": 3.46, "highest_NQR_line_MHz": 0.742}, "O1": {"Vzz_1e21_V_per_m2": 0.35, "asymmetry": 0.0, "isotope": "17O", "quadrupole_coupling_size_MHz": 0.214, "highest_NQR_line_MHz": 0.064}, "O2": {"Vzz_1e21_V_per_m2": 2.05, "asymmetry": 0.99, "isotope": "17O", "quadrupole_coupling_size_MHz": 1.27, "highest_NQR_line_MHz": 0.335}}}, "structure": {"cell": {"a": 5.866, "c": 7.486}, "sites": [["K", "1a", 0, 0, 0], ["K", "2d", "1/3", "2/3", 0.3179], ["Lu", "1b", 0, 0, 0.5], ["V", "2d", "1/3", "2/3", 0.7573], ["O", "2d", "1/3", "2/3", 0.9769], ["O", "6i", 0.1736, 0.8264, 0.6752]], "relaxed_in": "r²SCAN", "starting_structure": "a measured one from the Crystallography Open Database"}, "ground_state": {"method": "r²SCAN", "program": "dft", "energy_above_hull_meV_per_atom": 0, "magnetic_order": "none"}, "notes_on_the_results": {"notes": ["By Löwdin's projections, V's d orbitals hold 3.32 electrons, and dxy + dx²−y² − (dxz + dyz)/2 − dz² is −0.16, with z along the axis of Vzz. These counts move charge from anions to cations, so they compare only between sites with like neighbours, and to about 0.03 electron. A positive imbalance makes Vzz more positive, but uneven p orbitals, which aren't counted, often outweigh it.", "Where the asymmetry is near 1, Vzz's sign and axis say little."]}, "run_times": {"this_property": ["r²SCAN single point with electric field gradients (14 atoms, 240 k-points): 14 s on 4 vCPUs (AMD EPYC).", "r²SCAN single point (14 atoms, 240 k-points): 17 s on 4 vCPUs (AMD EPYC).", "Together these used 2.1 vCPU-minutes."]}}